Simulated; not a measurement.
{"formula": "CrMn3Ga2C2", "space_group": "P3m1", "property": "magnetic ground state among collinear orders", "method": {"name": "r²SCAN", "program": "dft", "known_error": "On metals of V to Ni other than oxides and halides in our tests, it told rightly whether a magnet has a net moment or is an antiferromagnet in 82 of 96, made strong magnets' net moments 14% too large on average, and gave moments to 13 of 22 that have no magnetic order. Its competing phases and elements may have used any of our builds. Put on one zero, their energies agreed within 0.13 meV per atom in nine of ten, but about one magnetic run in fifty ended in another state."}, "notes": ["The moments are spins alone, and a site's is that within a sphere whose radius is about 0.4 of its atom's shortest bond.", "A label such as Mn1 counts that element's sites, in the structure's order.", "r²SCAN puts the magnetic metals Cr, Fe and Co too low in energy beside many of their compounds, so one that has been made can seem unstable, most of all where that element is among its competing phases.", "Plain r²SCAN's moments in the antiferromagnetic metals that we tested were about right where the measured ones are large, but 1 to 2 μB too high where those are about 2 μB or less. Plain r²SCAN also gives moments, small or large, to many metals that have no magnetic order."], "caution": "Some of these results are doubtful; see the notes after them.", "values": {"magnetic_order": "antiferromagnetic", "kind_of_order_is_decided_in_this_method": true, "net_moment_μB_per_formula_unit": 0.0, "site_moments_μB": {"Cr": [1.84, -1.84], "Mn1": [2.32, -2.32], "Mn2": [2.43, -2.43], "Mn3": [2.6, -2.6], "Ga2": [0.1, -0.1], "C1": [0.28, -0.28], "C2": [0.25, -0.25]}, "list_of_orders": [{"order": "the ground state's order (spins opposed in none of the Mn1–Mn2 pairs at 2.72 Å, none of the Cr–Mn3 pairs at 2.75 Å, all of the Mn2–Mn3 pairs at 4.11 Å and none of the Cr–Mn1 pairs at 4.13 Å)", "energy_meV_per_magnetic_atom": -14.2}, {"order": "spins opposed in none of the Mn1–Mn2 pairs at 2.72 Å, none of the Cr–Mn3 pairs at 2.75 Å, all of the Mn2–Mn3 pairs at 4.11 Å and all of the Cr–Mn1 pairs at 4.13 Å", "energy_meV_per_magnetic_atom": -4.5}, {"order": "parallel spins", "energy_meV_per_magnetic_atom": 0}, {"order": "spins opposed in all of the Mn1–Mn2 pairs at 2.72 Å, none of the Cr–Mn3 pairs at 2.75 Å, all of the Mn2–Mn3 pairs at 4.11 Å and none of the Cr–Mn1 pairs at 4.13 Å", "energy_meV_per_magnetic_atom": 38}]}, "structure": {"cell": {"a": 2.904, "c": 12.531}, "sites": [["Cr", "1a", 0, 0, 0], ["Mn", "1a", 0, 0, 0.3288], ["Mn", "1b", "1/3", "2/3", 0.4989], ["Mn", "1b", "1/3", "2/3", 0.827], ["Ga", "1a", 0, 0, 0.6632], ["Ga", "1b", "1/3", "2/3", 0.1638], ["C", "1c", "2/3", "1/3", 0.4132], ["C", "1c", "2/3", "1/3", 0.9156]], "relaxed_in": "r²SCAN", "starting_structure": "a calculated one from the Open Quantum Materials Database"}, "ground_state": {"method": "r²SCAN", "program": "dft", "energy_above_hull_meV_per_atom": 7}, "notes_on_the_results": {"notes": ["By their coarse meshes of k-points, the list's energies can be several meV off.", "Spins are parallel out to 3.99 Å, and opposed in all of the Mn2–Mn3 pairs at 4.11 Å and in none of the Cr–Mn1 pairs at 4.12 Å.", "This is the lowest state found from 40 collinear starts. The list's distances and energies, per Cr or Mn atom, are from rougher runs with fewer k-points, on the structure relaxed from parallel spins. With the two compared states relaxed and with the full k-points, this state lies 14.8 meV per Cr or Mn atom below parallel spins. The list leaves out further states, from +4.7 up."]}}